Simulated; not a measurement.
{"material": "amorphous Sb₃₁As₅Te₆₄", "family": "selector and phase-change alloys", "design": {"base": "Te", "second": "Sb", "second_percent": 31, "third": "As", "third_percent": 5, "fourth": null, "fourth_percent": 0}, "nominal_atomic_percent": {"As": 5.0, "Sb": 31.0, "Te": 64.0}, "method": "One cell of this glass, which learned potentials quenched from the melt and DFT then relaxed. One cell's values scatter about the glass's. The melts were cooled under a load, which was chosen to bring six trial glasses near their measured densities. So fast a quench leaves more disorder than a real glass has, and the composition may really crystallise or unmix. The cells were relaxed in r²SCAN+rVV10 at one k-point, without spin, first by VASP and then more tightly by our DFT code, which moved this cell's atoms by up to 0.31 Å. The density, the neighbours, the spectrum and HSE06's levels are our DFT code's, of the cells as it left them. The moduli, the formation energy and any dielectric constant are VASP's, of the cells as VASP had left them. A cell counts as relaxed if no force is over 0.15 eV/Å. A learned potential proposes how the ions follow a strain or a field, and directions in which it slides are pinned. That can leave one cell's modulus a fifth too high. The moduli are Voigt's averages, an upper bound. Neighbours are counted within 0.4 Å of the sum of their covalent radii but not across four-membered rings, and their means are over the atoms. The mean bond length averages each kind of bond's median. The formation energy is from the elements' crystals and molecules, whose runs had their own cutoff and k-meshes, with no correction. The electrons' responses are plain r²SCAN's. The spectrum is our DFT code's, of independent electrons on a 2×2×2 mesh, with the empty bands raised by HSE06's shift. Tauc's line is fitted where α is 100,000 to 400,000 per cm. The index is at 1550 nm, from that spectrum alone. The index leaves out the defects' absorption, below the Tauc gap or under 0.25 eV in r²SCAN. A nearly gapless cell's index can be a fifth from the others'. In plain r²SCAN this cell's gap is 0.58 eV at Γ, but 0.25 eV on the spectrum's mesh, so a gap at Γ overstates its band gap.", "check_against_measurements": {"summary": "Against measurements on chalcogenide films and glasses, this method's mean error, and its root-mean-square error in a change, were: density 3% low and 4% (32 cases, and 1 with no value); Young's modulus 14% low and 20% (32 cases); index 7% high and 11% (18 cases); dielectric constant κ 4% high and 24% (8 cases, and 2 with no value); Tauc gap 22% low and 29% (27 cases). Over amorphous materials of all sorts, they were 1% high and 2% for 50 bond lengths, and 1% high and 13% for 53 coordination numbers. Between like materials the Tauc gap did no better than predicting no change. There were too few cases to judge dielectric constant κ. No formation energy or thermal conductivity was compared. The check didn't have our DFT code's relaxation, spectra and levels, so the errors with those are untested.", "properties": {"density": {"bar": "met", "least_change_taken_as_resolved": "10%"}, "Young's modulus": {"bar": "missed, with an error in a change of 20%, against a bar of 13% and 44% for predicting no change", "least_change_taken_as_resolved": "22%"}, "refractive index": {"bar": "missed, with an error in a change of 11%, against a bar of 3.5% and 22% for predicting no change", "least_change_taken_as_resolved": "13%"}, "mean bond length": {"bar": "missed, with an error in a change of 2.7% among films, against a bar of 2% and 22% for predicting no change", "least_change_taken_as_resolved": "4%"}, "mean coordination number": {"bar": "missed, with an error in a change of 13% (15% among films), against a bar of 10% and 69% for predicting no change", "least_change_taken_as_resolved": "17%"}}, "failed": {"Tauc gap, between like materials": "an error in a change of 29%, against a bar of 9% and 24% for predicting no change"}}, "atoms_in_the_cell": {"As": 5, "Sb": 31, "Te": 64}, "density_g_per_cm3": 5.77, "youngs_modulus_gpa": null, "mean_coordination": 2.64, "mean_bond_length_angstrom": 2.881, "formation_energy_ev_per_atom": 0.027, "refractive_index": 4.995, "tauc_gap_ev": 0.664, "bulk_modulus_gpa": null, "shear_modulus_gpa": null, "hse06_gap_between_levels_at_gamma_ev": 0.816, "failures": ["It gave no response to a field. As VASP had left it, its Born charges missed their sum rule by over 0.1 e an atom, as a stalled run's can, and it is left out."], "structure_from_the_learned_potential": {"cubic_cell_side_angstrom": 14.996, "positions_angstrom": {"As": [[10.774, 10.889, 3.688], [9.171, 9.689, 5.081], [2.361, 8.999, 9.004], [2.512, 13.183, 12.802], [3.427, 1.286, 6.274]], "Sb": [[0.9, 10.843, 10.268], [0.956, 7.912, 3.097], [5.274, 10.958, 11.641], [10.078, 2.019, 0.331], [12.373, 5.259, 14.15], [1.431, 1.304, 14.528], [14.187, 1.069, 5.739], [9.514, 3.67, 6.611], [1.016, 14.577, 9.191], [4.004, 5.665, 9.575], [14.246, 12.1, 3.689], [7.129, 6.785, 14.722], [7.991, 7.48, 7.864], [9.158, 14.633, 11.623], [8.841, 4.848, 10.648], [12.304, 12.059, 10.445], [3.872, 12.11, 6.683], [11.966, 6.426, 8.401], [12.473, 13.889, 14.267], [12.477, 8.223, 1.482], [7.895, 12.407, 7.09], [0.759, 7.893, 7.227], [14.403, 4.299, 2.175], [5.509, 14.569, 9.947], [1.101, 3.957, 8.0], [6.555, 2.976, 13.119], [6.976, 1.191, 3.844], [3.213, 5.266, 0.47], [11.481, 0.228, 3.623], [4.535, 9.245, 2.044], [14.287, 2.397, 11.77]], "Te": [[13.487, 5.046, 11.429], [14.041, 1.75, 8.896], [9.838, 7.499, 10.376], [10.701, 12.092, 13.005], [4.698, 12.385, 3.766], [7.177, 4.752, 8.22], [1.992, 13.67, 0.358], [7.538, 12.508, 10.125], [8.992, 2.919, 2.96], [6.005, 4.356, 0.822], [13.462, 9.196, 10.571], [1.321, 2.988, 5.342], [5.733, 8.024, 9.995], [5.597, 14.443, 6.918], [5.171, 13.586, 12.921], [9.479, 0.056, 7.022], [2.635, 10.557, 13.01], [5.437, 0.5, 1.531], [3.332, 2.11, 8.82], [5.849, 10.233, 7.502], [3.165, 5.837, 6.866], [7.126, 5.458, 4.34], [11.362, 1.309, 12.604], [3.328, 12.511, 9.596], [5.329, 3.265, 4.864], [5.995, 7.704, 5.657], [13.315, 11.539, 1.08], [8.009, 7.769, 2.433], [13.398, 2.532, 0.176], [14.169, 9.296, 13.458], [11.677, 8.082, 13.559], [14.319, 13.412, 11.886], [9.922, 9.627, 1.422], [11.039, 3.619, 8.982], [14.293, 0.186, 2.95], [9.471, 4.611, 13.858], [10.237, 14.061, 1.384], [1.833, 10.076, 1.525], [3.751, 1.824, 12.713], [1.837, 3.865, 12.176], [10.952, 14.813, 9.368], [7.531, 1.793, 10.454], [9.947, 10.421, 7.521], [11.65, 5.628, 2.253], [1.833, 9.583, 5.305], [7.227, 10.153, 13.641], [3.301, 14.787, 3.378], [4.417, 7.863, 14.56], [12.962, 9.385, 4.282], [13.115, 9.21, 7.628], [13.877, 5.403, 6.24], [5.915, 11.413, 0.758], [2.189, 2.688, 1.826], [14.459, 12.287, 8.125], [0.131, 6.313, 0.323], [7.804, 11.785, 4.185], [7.686, 0.709, 14.495], [12.295, 3.321, 5.117], [10.228, 6.473, 6.108], [1.861, 7.133, 10.756], [1.581, 14.283, 6.368], [6.223, 5.911, 11.911], [3.256, 6.2, 3.141], [12.096, 13.083, 5.389]]}}, "structure_relaxed_by_dft": {"cubic_cell_side_angstrom": 15.247, "positions_angstrom": {"As": [[10.978, 11.052, 3.718], [9.443, 9.886, 5.274], [2.326, 9.221, 9.258], [2.506, 13.369, 13.107], [3.354, 1.417, 6.366]], "Sb": [[0.779, 11.035, 10.482], [0.944, 7.834, 3.295], [5.471, 11.161, 12.165], [10.226, 1.975, 0.05], [12.712, 5.264, 14.177], [1.629, 1.243, 14.796], [14.4, 1.111, 5.74], [9.582, 3.894, 6.778], [1.029, 14.745, 9.298], [4.356, 6.062, 9.892], [14.454, 12.448, 3.597], [7.316, 6.958, 15.144], [8.098, 7.634, 7.821], [9.307, 15.155, 11.607], [8.837, 4.95, 10.813], [12.481, 12.458, 10.719], [3.749, 12.214, 7.0], [12.053, 6.449, 8.775], [12.717, 14.017, 14.581], [12.766, 8.122, 1.429], [7.925, 12.703, 7.187], [0.814, 7.914, 7.524], [14.532, 4.253, 2.096], [5.567, 14.675, 10.219], [1.043, 3.999, 8.245], [6.788, 3.275, 13.436], [7.288, 1.074, 3.849], [3.399, 5.408, 0.507], [11.749, 0.459, 3.48], [4.548, 9.443, 2.241], [14.667, 2.359, 11.909]], "Te": [[13.941, 5.058, 11.539], [14.29, 1.646, 9.097], [9.955, 7.569, 10.521], [10.933, 12.363, 13.176], [4.583, 12.521, 3.969], [7.251, 4.955, 8.323], [2.176, 13.875, 0.424], [7.622, 12.741, 10.38], [9.149, 2.853, 2.757], [6.088, 4.501, 0.92], [13.528, 9.514, 10.728], [1.323, 3.097, 5.57], [5.798, 8.579, 9.686], [5.607, 14.411, 7.088], [5.172, 13.801, 13.174], [9.264, 0.041, 6.971], [2.734, 10.772, 13.386], [5.61, 0.441, 1.635], [3.316, 2.179, 8.879], [5.831, 10.172, 7.253], [2.933, 6.041, 7.13], [7.478, 5.227, 4.312], [11.61, 1.327, 12.67], [3.458, 12.574, 9.9], [5.77, 3.132, 5.111], [6.225, 7.406, 5.546], [13.507, 11.749, 1.027], [8.143, 8.025, 2.601], [13.605, 2.595, 15.243], [14.647, 9.372, 13.505], [12.123, 8.263, 13.86], [14.604, 13.704, 12.027], [10.194, 9.636, 1.519], [11.118, 3.678, 9.169], [14.576, 0.491, 2.935], [9.387, 4.572, 13.967], [10.516, 14.374, 1.32], [1.808, 9.88, 1.57], [3.829, 1.863, 12.976], [1.995, 3.806, 12.088], [10.911, 15.015, 9.186], [7.502, 1.926, 10.619], [10.353, 10.809, 7.627], [11.806, 5.614, 2.204], [1.647, 9.556, 5.419], [7.35, 10.526, 14.247], [3.498, 15.06, 3.414], [4.659, 8.041, 14.99], [13.245, 9.934, 4.425], [12.869, 9.354, 7.814], [14.091, 5.46, 6.392], [5.825, 11.691, 1.046], [2.248, 2.821, 1.783], [14.83, 12.418, 8.24], [15.165, 6.268, 0.149], [7.652, 11.731, 4.462], [7.768, 0.756, 14.573], [12.525, 3.368, 5.247], [10.518, 6.543, 6.334], [2.154, 7.394, 11.1], [1.685, 14.56, 6.475], [6.321, 6.25, 12.145], [3.234, 6.117, 3.274], [12.35, 13.553, 5.253]]}}, "structure_as_vasp_had_left_it": {"cubic_cell_side_angstrom": 15.241, "positions_angstrom": {"As": [[11.017, 11.071, 3.719], [9.458, 9.888, 5.239], [2.369, 9.179, 9.29], [2.504, 13.359, 13.085], [3.33, 1.378, 6.36]], "Sb": [[0.799, 11.025, 10.454], [0.962, 7.874, 3.279], [5.443, 11.165, 12.061], [10.213, 1.987, 0.133], [12.68, 5.334, 14.214], [1.62, 1.199, 14.785], [14.377, 1.099, 5.722], [9.57, 3.899, 6.752], [0.995, 14.744, 9.247], [4.248, 5.928, 9.911], [14.471, 12.453, 3.533], [7.346, 6.938, 15.13], [8.112, 7.638, 7.941], [9.278, 15.075, 11.668], [8.868, 4.878, 10.81], [12.461, 12.413, 10.622], [3.789, 12.19, 6.961], [12.074, 6.428, 8.788], [12.682, 14.042, 14.501], [12.771, 8.19, 1.439], [7.943, 12.637, 7.18], [0.85, 7.909, 7.537], [14.61, 4.246, 2.049], [5.57, 14.705, 10.146], [0.975, 3.966, 8.242], [6.791, 3.244, 13.454], [7.286, 1.175, 3.873], [3.409, 5.448, 0.488], [11.702, 0.436, 3.5], [4.599, 9.464, 2.238], [14.578, 2.339, 11.897]], "Te": [[13.925, 5.055, 11.523], [14.229, 1.663, 9.032], [9.998, 7.517, 10.601], [10.881, 12.374, 13.118], [4.715, 12.505, 3.938], [7.247, 4.939, 8.342], [2.254, 13.844, 0.434], [7.634, 12.747, 10.339], [9.108, 2.995, 2.746], [6.089, 4.499, 0.94], [13.577, 9.455, 10.712], [1.32, 3.083, 5.558], [5.814, 8.388, 9.933], [5.636, 14.419, 7.033], [5.165, 13.803, 13.109], [9.318, 15.235, 7.02], [2.741, 10.75, 13.32], [5.592, 0.477, 1.673], [3.25, 2.1, 8.893], [5.832, 10.208, 7.489], [2.962, 5.991, 7.146], [7.365, 5.357, 4.379], [11.571, 1.331, 12.682], [3.405, 12.653, 9.844], [5.688, 3.196, 5.111], [6.218, 7.586, 5.673], [13.513, 11.75, 0.968], [8.165, 7.972, 2.585], [13.574, 2.634, 15.195], [14.686, 9.397, 13.494], [12.133, 8.342, 13.864], [14.552, 13.685, 11.976], [10.182, 9.659, 1.523], [11.1, 3.641, 9.144], [14.512, 0.513, 2.89], [9.4, 4.568, 13.98], [10.492, 14.346, 1.323], [1.849, 9.953, 1.601], [3.81, 1.861, 12.974], [1.922, 3.79, 12.121], [10.93, 15.016, 9.275], [7.498, 1.909, 10.655], [10.336, 10.746, 7.628], [11.825, 5.635, 2.127], [1.706, 9.554, 5.438], [7.34, 10.482, 14.129], [3.485, 15.013, 3.435], [4.673, 8.042, 14.966], [13.29, 9.944, 4.431], [12.904, 9.281, 7.803], [14.07, 5.474, 6.399], [5.885, 11.675, 0.979], [2.227, 2.812, 1.766], [14.774, 12.381, 8.21], [15.196, 6.309, 0.126], [7.761, 11.807, 4.394], [7.747, 0.766, 14.634], [12.493, 3.394, 5.252], [10.484, 6.576, 6.364], [2.086, 7.333, 11.11], [1.64, 14.519, 6.426], [6.318, 6.213, 12.135], [3.244, 6.142, 3.266], [12.373, 13.525, 5.249]]}}, "notes_on_the_results": {"why_null": "Values of youngs_modulus_gpa, bulk_modulus_gpa and shear_modulus_gpa that aren't known to be sound are left out."}, "run_times": ["melt and quench on a learned NEP in LAMMPS, and an anneal on PET-MAD-S 1.6, 6 runs (100 atoms): 632 to 905 s each on 4 vCPUs (Intel Xeon).", "r²SCAN+rVV10 relaxation in our DFT code, 6 runs (100 atoms): 159 to 1,026 s each on 8 vCPUs (AMD EPYC, Intel Xeon).", "r²SCAN optical spectrum and HSE06 levels in our DFT code, 6 runs (100 atoms): 130 to 455 s each on 16 vCPUs (AMD EPYC, Intel Xeon)."]}